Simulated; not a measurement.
{"formula": "YScPtGa", "space_group": "Amm2", "property": "orbital make-up of the electronic states", "method": {"name": "r²SCAN, with Löwdin's projections of the states", "program": "our DFT code", "known_error": "In our tests on 61 crystals, our DFT code and VASP agreed within 0.05 eV on a centre and 1 point on a share nine times in ten, but another choice of orbitals often changes a share by 10 to 60% of itself, and typically moves a centre by 0.1 eV, or by 0.3 for an early metal's d and 0.7 for a metal's p."}, "notes": ["Our DFT code projects the states on free atoms' orbitals, made orthogonal by Löwdin's method, and our own script averages over energy, so counts and shares are approximate.", "A shell's centre is the mean energy of the middle 80% of its filled states, over all its element's atoms, and its marks are the means around their 10% and 90% points. Its count includes its share of the bonds, so a formally empty shell has one too.", "Energies are from the Fermi level, and states are counted down to −12 eV, or −17 for Y 4d, Sc 3d, Ga 4s and Ga 4p. A shell may have gaps between its marks, so its centre is a mean and needn't be a level. Weight in a distant band can pull a mark far out, and the centre too.", "Densities of states are of both spins, and are converged to about 5%, except beside narrow peaks and in dips. Those at the Fermi level are averaged over about 0.1 eV, so beside a steep edge they take in its tail.", "The rest of the states lies in shells that aren't named, such as most elements' outer s, or in no orbital, as between the atoms. Most metals' empty p shells aren't projected on, so their neighbours' counts and shares take in part of that weight.", "The d shells of Y and Sc are wide enough to take in part of the neighbours' states, so their weight in the filled states and at the Fermi level can be too high.", "These states are calculated without spin–orbit coupling, which would split Pt 5d."], "structure": {"cell": {"a": 4.337, "b": 3.616, "c": 10.671}, "sites": [["Y", "2a", 0, 0, 0], ["Sc", "2b", 0.5, 0, 0.2862], ["Pt", "2a", 0, 0, 0.7277], ["Ga", "2b", 0.5, 0, 0.5759]], "relaxed_in": "r²SCAN", "starting_structure": "a calculated one from the Alexandria database"}, "values": {"filled_shells": {"Y 4d": {"electrons_per_atom": 2.1, "centre_eV": -2.23, "lower_mark_eV": -5.6, "upper_mark_eV": -0.3}, "Sc 3d": {"electrons_per_atom": 1.7, "centre_eV": -1.89, "lower_mark_eV": -4.7, "upper_mark_eV": -0.2}, "Pt 5d": {"electrons_per_atom": 9.0, "centre_eV": -3.5, "lower_mark_eV": -4.2, "upper_mark_eV": -2.4}, "Ga 4s": {"electrons_per_atom": 1.2, "centre_eV": -6.5, "lower_mark_eV": -7.9, "upper_mark_eV": -2.4}, "Ga 4p": {"electrons_per_atom": 2.5, "centre_eV": -2.15, "lower_mark_eV": -4.9, "upper_mark_eV": -0.3}}, "states_at_the_fermi_level_per_eV_per_atom": 0.69, "mean_states_per_eV_per_atom_in_ranges_from_the_fermi_level": {"−1.5 to 0 eV": 0.66, "−0.3 to 0 eV": 0.81, "0 to 0.3 eV": 0.61, "0 to 1.5 eV": 0.76}, "shares_at_the_fermi_level_percent": {"Y 4d": 27, "Sc 3d": 27, "Ga 4p": 26, "Pt 5d": 6, "Ga 4s": 1, "the rest": 13}, "states_at_the_fermi_level_per_eV_per_atom_of_its_element": {"Y 4d": 0.76, "Sc 3d": 0.74, "Pt 5d": 0.18, "Ga 4s": 0.02, "Ga 4p": 0.71}}, "ground_state": {"method": "r²SCAN", "program": "our DFT code", "energy_above_hull_meV_per_atom": 72, "magnetic_order": "none"}, "notes_on_the_results": {"notes": ["Within 1.5 eV of the Fermi level the density of states, per eV and atom and averaged over about 0.1 eV, is highest (1.28) at +1.20 eV. Within 1.5 eV of the Fermi level it is lowest (0.48) at −1.35 eV."]}, "run_times": {"this_property": ["Our DFT code, r²SCAN single point with density of states (4 atoms, 800 k-points, 5,415-point k-mesh for the density of states): 23 s on 16 vCPUs (AMD EPYC)."]}}